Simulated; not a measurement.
{"material": "amorphous B₇₃C₂₇ at 1.938 g/cm³", "family": "covalent amorphous films", "design": {"base": "B", "second": "C", "second_percent": 27, "third": null, "third_percent": 0, "fourth": null, "fourth_percent": 0, "packing": 72}, "nominal_atomic_percent": {"B": 73.0, "C": 27.0}, "method": "One cell of this glass, which learned potentials quenched from the melt and DFT then relaxed. One cell's values scatter about the glass's. Springs hindered gas molecules from forming while it was hot, and where there is Si they also hinder any O from bonding to C or H. The density is an input. So fast a quench leaves far more dangling bonds than a real film has, and the composition may really crystallise or unmix. VASP then calculated the cells in r²SCAN+rVV10 at one k-point, without spin. A cell counts as relaxed if no force is over 0.15 eV/Å. A learned potential proposes how the ions follow a strain or a field, and directions in which it slides are pinned. That can leave one cell's modulus a fifth too high. The moduli are Voigt's averages, an upper bound. Neighbours are counted within 0.4 Å of the sum of their covalent radii but not across four-membered rings, and their means are over the atoms other than hydrogen. The mean bond length averages each kind of bond's median, and leaves out bonds to hydrogen. The formation energy is from the elements' crystals and molecules, whose runs had their own cutoff and k-meshes, with no correction. The electrons' responses are plain r²SCAN's. The spectrum is of independent electrons on a finer mesh, with the empty bands raised by HSE06's shift. The index is at 633 nm, from ε∞ in a finite field, with that spectrum's dispersion. A defect's absorption can pull a cell's index below √ε∞.", "check_against_measurements": {"summary": "Against measurements on deposited films, at their measured densities, this method's mean error, and its root-mean-square error in a change, were: Young's modulus 15% high and 31% (9 cases, and 4 with no value); index 31% high and 76% (10 cases, and 7 with no value); dielectric constant κ 4% low and 23% (13 cases, and 1 with no value). Over amorphous materials of all sorts, they were 1% high and 2% for 50 bond lengths, and 1% high and 13% for 53 coordination numbers. The index did no better than predicting no change. No formation energy or thermal conductivity was compared.", "properties": {"Young's modulus": {"bar": "missed, with an error in a change of 31%, against a bar of 22% and 143% for predicting no change", "least_change_taken_as_resolved": "37%"}, "dielectric constant κ": {"bar": "missed, with an error in a change of 23%, against a bar of 15% and 40% for predicting no change", "least_change_taken_as_resolved": "27%"}, "mean bond length": {"bar": "missed, with an error in a change of 2.7% among films, against a bar of 2% and 22% for predicting no change", "least_change_taken_as_resolved": "4%"}, "mean coordination number": {"bar": "missed, with an error in a change of 13% (15% among films), against a bar of 10% and 69% for predicting no change", "least_change_taken_as_resolved": "17%"}}, "failed": {"refractive index": "an error in a change of 76%, against a bar of 3.5% and 18% for predicting no change"}}, "atoms_in_the_cell": {"B": 74, "C": 27}, "density_g_per_cm3": 1.938, "youngs_modulus_gpa": 210.76, "mean_coordination": 4.574, "mean_bond_length_angstrom": 1.719, "formation_energy_ev_per_atom": 0.36, "pressure_gpa": -7.406, "bulk_modulus_gpa": 105.982, "shear_modulus_gpa": 90.18, "hse06_gap_between_levels_at_gamma_ev": 0.266, "failures": ["It gave no response to a field. Its gap in r²SCAN is under 0.25 eV, which is too narrow for a finite field."], "structure_from_the_learned_potential": {"cubic_cell_side_angstrom": 9.876, "positions_angstrom": {"B": [[6.937, 3.916, 0.207], [6.916, 8.697, 2.881], [0.482, 7.001, 5.604], [0.229, 0.692, 0.36], [1.118, 3.247, 9.337], [2.037, 6.071, 5.342], [7.9, 7.749, 8.744], [4.602, 0.226, 7.858], [3.132, 7.29, 4.187], [2.888, 8.956, 0.758], [4.413, 0.286, 2.592], [8.013, 9.338, 9.513], [7.402, 3.298, 8.14], [2.669, 0.184, 2.661], [8.079, 2.852, 1.151], [6.919, 5.198, 4.882], [7.887, 4.515, 1.695], [7.849, 0.113, 1.97], [4.986, 0.669, 0.757], [3.393, 8.745, 5.27], [5.747, 7.931, 0.857], [1.012, 9.813, 8.749], [2.753, 8.433, 6.839], [7.816, 0.569, 8.16], [1.445, 7.669, 0.891], [5.702, 4.406, 7.037], [1.1, 3.494, 5.226], [1.337, 7.044, 3.932], [5.758, 1.494, 3.491], [6.399, 0.023, 8.876], [7.801, 3.216, 2.813], [7.018, 1.662, 2.131], [9.747, 8.304, 1.397], [0.382, 6.628, 0.179], [9.239, 1.307, 5.424], [7.316, 5.051, 8.719], [6.681, 4.484, 3.084], [8.715, 3.03, 4.269], [7.209, 0.451, 3.556], [8.777, 6.018, 1.318], [7.67, 7.906, 6.985], [1.74, 0.78, 1.429], [5.078, 3.318, 1.658], [8.606, 2.101, 8.307], [5.17, 8.448, 2.594], [8.636, 6.594, 6.138], [7.169, 5.698, 0.655], [7.099, 3.443, 4.406], [8.353, 6.115, 7.728], [1.752, 6.978, 6.96], [9.067, 8.835, 4.274], [8.53, 6.326, 9.43], [1.802, 4.455, 7.144], [6.245, 8.051, 8.003], [3.382, 7.028, 6.032], [5.435, 2.584, 8.879], [1.239, 2.158, 0.62], [5.629, 9.622, 3.844], [9.367, 2.355, 0.201], [9.347, 0.939, 7.153], [4.885, 7.605, 4.944], [1.272, 6.028, 8.468], [0.359, 1.732, 8.776], [1.064, 8.565, 6.365], [7.838, 6.664, 4.591], [5.229, 4.039, 4.402], [5.745, 1.909, 6.175], [0.618, 6.868, 2.339], [8.713, 9.059, 7.814], [1.57, 8.973, 1.974], [2.066, 8.71, 3.919], [5.05, 5.944, 2.444], [6.702, 9.524, 7.09], [5.503, 5.257, 9.692]], "C": [[1.962, 4.518, 5.699], [8.916, 9.611, 0.911], [8.118, 7.734, 3.48], [5.323, 1.736, 1.934], [4.996, 6.534, 6.097], [5.778, 5.534, 8.121], [6.645, 8.44, 9.532], [5.304, 3.69, 0.148], [5.742, 2.519, 4.716], [5.504, 5.111, 5.65], [4.576, 7.177, 3.396], [3.288, 9.246, 8.031], [1.419, 4.508, 8.542], [0.653, 8.392, 4.734], [4.901, 9.301, 5.218], [8.976, 7.2, 2.319], [5.677, 6.355, 1.013], [5.391, 0.3, 6.405], [2.466, 9.348, 9.159], [8.467, 0.359, 4.495], [5.543, 6.771, 7.437], [0.051, 2.586, 4.894], [5.984, 2.94, 7.405], [5.083, 4.416, 2.837], [5.17, 1.039, 9.141], [4.496, 9.06, 1.218], [0.307, 9.41, 7.432]]}}, "structure_relaxed_by_dft": {"cubic_cell_side_angstrom": 9.876, "positions_angstrom": {"B": [[6.833, 3.841, 0.171], [6.855, 8.655, 2.807], [0.435, 7.0, 5.568], [0.257, 0.532, 0.389], [1.203, 3.178, 9.249], [2.025, 6.071, 5.283], [7.853, 7.684, 8.691], [4.62, 0.16, 7.828], [3.101, 7.278, 4.141], [2.908, 8.947, 0.648], [4.317, 0.281, 2.562], [7.966, 9.307, 9.448], [7.355, 3.222, 8.157], [2.569, 0.113, 2.708], [7.895, 2.744, 1.095], [6.814, 5.117, 4.786], [7.707, 4.453, 1.654], [7.668, 0.043, 1.854], [4.916, 0.642, 0.718], [3.418, 8.679, 5.258], [5.696, 7.897, 0.789], [1.001, 9.763, 8.696], [2.727, 8.405, 6.795], [7.809, 0.553, 8.142], [1.253, 7.562, 0.959], [5.648, 4.317, 6.989], [0.966, 3.534, 5.22], [1.311, 7.011, 3.943], [5.639, 1.441, 3.447], [6.41, 0.09, 8.855], [7.655, 3.159, 2.758], [6.907, 1.584, 2.069], [9.531, 8.177, 1.249], [0.294, 6.644, 9.769], [9.131, 1.265, 5.444], [7.272, 4.969, 8.677], [6.565, 4.46, 3.04], [8.526, 3.076, 4.39], [7.174, 0.413, 3.503], [8.561, 5.987, 1.284], [7.67, 7.878, 6.948], [1.665, 0.792, 1.444], [4.937, 3.285, 1.609], [8.616, 2.076, 8.384], [5.084, 8.405, 2.54], [8.598, 6.562, 6.078], [7.017, 5.62, 0.567], [6.927, 3.366, 4.314], [8.201, 6.057, 7.641], [1.727, 6.93, 6.892], [8.98, 8.791, 4.261], [8.393, 6.239, 9.422], [1.794, 4.462, 7.063], [6.227, 7.927, 7.937], [3.358, 7.013, 6.006], [5.375, 2.555, 8.848], [1.047, 2.123, 0.617], [5.587, 9.571, 3.799], [9.236, 2.172, 0.274], [9.319, 0.91, 7.148], [4.852, 7.528, 4.872], [1.219, 5.975, 8.385], [0.338, 1.654, 8.784], [1.053, 8.545, 6.324], [7.719, 6.566, 4.5], [5.036, 3.968, 4.37], [5.704, 1.847, 6.141], [0.589, 6.855, 2.442], [8.677, 9.049, 7.724], [1.554, 9.014, 1.777], [2.035, 8.694, 3.894], [4.933, 5.894, 2.381], [6.735, 9.483, 7.045], [5.31, 5.229, 9.618]], "C": [[1.908, 4.525, 5.592], [8.827, 9.545, 0.88], [8.053, 7.676, 3.457], [5.179, 1.715, 1.909], [4.968, 6.443, 6.035], [5.708, 5.446, 8.07], [6.561, 8.406, 9.435], [5.176, 3.672, 0.101], [5.606, 2.46, 4.681], [5.401, 5.004, 5.6], [4.508, 7.133, 3.331], [3.305, 9.21, 7.973], [1.458, 4.42, 8.464], [0.603, 8.388, 4.671], [4.895, 9.239, 5.175], [8.922, 7.102, 2.283], [5.541, 6.312, 0.925], [5.437, 0.216, 6.361], [2.475, 9.344, 9.086], [8.372, 0.308, 4.504], [5.469, 6.69, 7.364], [9.754, 2.623, 4.963], [5.985, 2.857, 7.361], [4.943, 4.38, 2.804], [5.15, 1.013, 9.113], [4.447, 9.04, 1.161], [0.297, 9.393, 7.376]]}}, "run_times": ["melt and quenches on learned NEPs in LAMMPS, and an anneal on PET-MAD-S 1.6, 6 runs (99 to 101 atoms): 3,958 to 4,225 s each on 4 vCPUs (Intel Xeon).", "r²SCAN+rVV10 relaxation in VASP, 6 runs (99 to 101 atoms): 392 to 962 s each on 16 vCPUs (AMD EPYC, Intel Xeon).", "r²SCAN response to a field in VASP, 2 runs (99 atoms): 570 to 698 s each on 16 vCPUs (Intel Xeon).", "r²SCAN response to a field in VASP (again, by damped steps, as the Born charges had missed their sum rule) (99 atoms): 1,483 s on 16 vCPUs (Intel Xeon).", "r²SCAN+rVV10 force constants in VASP, 2 runs (99 atoms): 543 to 643 s each on 16 vCPUs (AMD EPYC).", "r²SCAN+rVV10 elastic constants in VASP, 6 runs (99 to 101 atoms): 712 to 1,481 s each on 16 vCPUs (AMD EPYC, Intel Xeon).", "HSE06 levels in VASP, 4 runs (99 to 101 atoms): 53 to 122 s each on 16 vCPUs (AMD EPYC).", "r²SCAN optical spectrum in VASP, 4 runs (99 to 101 atoms): 155 to 268 s each on 16 vCPUs (AMD EPYC, Intel Xeon).", "r²SCAN response to a field in VASP, with no result, 2 runs: 31 to 45 s each on 16 vCPUs (AMD EPYC)."]}